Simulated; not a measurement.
{"material": "6 layers of BN, stacked as Ab Ca Ab Ca Ab Bc", "series": ["6 layers of BN: the stacking changes"], "method": "Plane-wave PAW DFT in VASP, with static nuclei and a dipole correction, for a free-standing stack. It's relaxed in r²SCAN+rVV10 at 550 eV and 15×15 k-points, and again in each of rev-vdW-DF2, optB86b-vdW and LDA, on that method's own lattice. The lattice is the lone layer's. HSE06-D3(BJ) gives single points on the r²SCAN+rVV10 structures, at 450 eV and 9×9 k-points. Levels are generalised Kohn–Sham ones, on the mesh and the lines of symmetry, or for HSE06 on its mesh and at the main method's edges and valleys. Spin–orbit coupling is left out unless it's named, and starts with spin were tried in r²SCAN+rVV10. Each layer's type of structure is assumed, and it may never have been made in that form. The stacking is chosen, and keeps its threefold symmetry. It needn't be the lowest. The FFT grids are set by hand, so that compared runs share them, and VASP warns wherever one is under its accurate size.", "definitions": "A stacking's letters are its planes' sites from the bottom, with capitals for the anions and a space between layers. Two layers are parallel if the sites run the same way from the first plane of each to its second. The binding energy is against the layers alone on the same lattice, per area of one interface, and a spacing is between the facing planes of atoms. The potential's step is the electrostatic potential in the vacuum above less that below, and so is positive where the dipole points up. An electron's vacuum level is that much higher below than above. The polarisation is the dipole per area, which is ε₀ times the step. The moved electrons are those that cross the middle of a gap as the layers are put together.", "known_errors": ["Against measurements, r²SCAN+rVV10's mean absolute error, as a share of their mean, is 16% for the steps of BN's and four dichalcogenides' parallel stacks of 2 to 6 layers (chiefly Wang et al., arXiv:2108.07659, and Cao et al., arXiv:2407.20303; 14 values, mostly too low; 18% in changes between like cases, with 13 of 16 the right way; mark met); 0.3% for hexagonal layers' lattice constants, against their bulk crystals' (11 values, mostly too high; 2.2% in changes between like cases, with 53 of 53 the right way; mark met); 1.6% for the distances between layers' middles, against their bulk crystals' (13 values, mostly too high; 3.4% in changes between like cases, with 67 of 67 the right way; mark met). The marks are our own, and were set beforehand.", "r²SCAN+rVV10's steps are 10% off measured ones in bilayers and 20% in thicker stacks, for BN and dichalcogenides. It puts MoS₂'s above those of WS₂, MoSe₂ and WSe₂, where the one study of all four puts it lowest.", "The LDA has no long-range dispersion. Its binding energies in an early sample of bilayers differ from r²SCAN+rVV10's by 34% (144 cases, mostly below, and 50% at worst).", "Band edges and gaps weren't checked against measurements. These methods' gaps, HSE06's included, are usually under a free layer's quasiparticle gap."], "layers": [{"layer": "BN", "structure": "a flat honeycomb", "r²SCAN+rVV10": {"own_lattice_constant_A": 2.498, "strain_percent": 0.0, "size_of_its_own_step_V": 0.0}}], "each_layer_against_the_one_below": ["parallel", "parallel", "parallel", "parallel", "parallel"], "lattice_constant_A": {"r²SCAN+rVV10": 2.498, "rev-vdW-DF2": 2.509, "optB86b-vdW": 2.51, "LDA": 2.489}, "binding_energy_meV_per_A2": {"r²SCAN+rVV10": 21.72, "LDA": 10.3}, "spacings_from_the_bottom_A": {"r²SCAN+rVV10": [3.274, 3.26, 3.258, 3.261, 3.277], "rev-vdW-DF2": [3.269, 3.258, 3.257, 3.258, 3.272], "optB86b-vdW": [3.255, 3.246, 3.246, 3.247, 3.258], "LDA": [3.225, 3.228, 3.228, 3.229, 3.229]}, "potential's_step_mV": {"r²SCAN+rVV10": 123.9, "rev-vdW-DF2": 141.1, "optB86b-vdW": 145.7, "LDA": 147.4, "HSE06-D3(BJ)": 117.4}, "methods_agree_on_its_sign": "yes", "polarisation_pC_per_m": {"r²SCAN+rVV10": 1.097, "rev-vdW-DF2": 1.249, "optB86b-vdW": 1.29, "LDA": 1.305, "HSE06-D3(BJ)": 1.039}, "rise_of_the_mean_potential_at_the_atoms_from_each_layer_to_the_next_mV": {"r²SCAN+rVV10": [-90.2, 118.9, -117.4, 118.7, 93.9], "rev-vdW-DF2": [-102.8, 132.0, -130.8, 134.7, 108.0], "rev-vdW-DF2 with spin–orbit coupling": [-102.8, 132.1, -130.8, 134.7, 108.0], "optB86b-vdW": [-112.4, 135.5, -134.7, 139.4, 117.9], "LDA": [-126.0, 136.6, -136.8, 142.5, 131.2], "HSE06": [-86.8, 111.9, -111.1, 112.8, 91.1]}, "electrons_moved_up_across_each_gap_1e12_per_cm2": {"r²SCAN+rVV10": [2.99, -3.29, 3.31, -3.25, -2.95]}, "gap_eV": {"r²SCAN+rVV10": 4.856, "rev-vdW-DF2": 4.225, "rev-vdW-DF2 with spin–orbit coupling": 4.225, "optB86b-vdW": 4.234, "LDA": 4.097, "HSE06": 5.596}, "valence_and_conduction_edges_against_the_vacuum_above_eV": {"r²SCAN+rVV10": [-5.891, -1.036], "rev-vdW-DF2": [-5.805, -1.58], "rev-vdW-DF2 with spin–orbit coupling": [-5.805, -1.58], "optB86b-vdW": [-5.764, -1.53], "LDA": [-5.878, -1.781], "HSE06": [-6.436, -0.84]}, "their_places": {"r²SCAN+rVV10": ["K, with 0%, 57%, 0%, 43%, 0% and 0% on the layers from the bottom", "M, with 0%, 1%, 10%, 22%, 37% and 30% on the layers from the bottom"], "rev-vdW-DF2 with spin–orbit coupling": ["K, with 0%, 55%, 0%, 44%, 0% and 0% on the layers from the bottom", "M, with 0%, 0%, 7%, 20%, 37% and 36% on the layers from the bottom"], "HSE06": ["0.95 of the way from Γ to K, with 10%, 56%, 12%, 21%, 2% and 0% on the layers from the bottom", "M, with 0%, 1%, 9%, 22%, 36% and 31% on the layers from the bottom"]}, "r²SCAN+rVV10_structure": {"cell_A": [[2.1632, -1.2489, 0.0], [2.1632, 1.2489, 0.0], [0.0, 0.0, 30.0]], "fractional_positions": {"N": "0.0000 0.0000 0.2278; 0.6667 0.6667 0.3370; 0.0000 0.0000 0.4457; 0.6667 0.6667 0.5543; 0.0000 0.0000 0.6630; 0.3333 0.3333 0.7722", "B": "0.3333 0.3333 0.2279; 0.0000 0.0000 0.3370; 0.3333 0.3333 0.4457; 0.0000 0.0000 0.5543; 0.3333 0.3333 0.6630; 0.6667 0.6667 0.7722"}}, "run_times": ["r²SCAN+rVV10 relaxation in VASP, 3 runs (2 atoms): 38 to 73 s each on 8 vCPUs (AMD EPYC).", "r²SCAN+rVV10 relaxation in VASP (12 atoms): 363 s on 16 vCPUs (AMD EPYC).", "r²SCAN+rVV10 single point and bands in VASP (12 atoms): 203 s on 32 vCPUs (AMD EPYC).", "rev-vdW-DF2 relaxation in VASP, 2 runs (2 atoms): 42 to 56 s each on 8 vCPUs (AMD EPYC).", "rev-vdW-DF2 relaxation in VASP (12 atoms): 284 s on 16 vCPUs (AMD EPYC).", "rev-vdW-DF2 single point and bands in VASP (12 atoms): 150 s on 16 vCPUs (Intel Xeon).", "rev-vdW-DF2 single point and bands with spin–orbit coupling in VASP (12 atoms): 587 s on 32 vCPUs (AMD EPYC).", "optB86b-vdW relaxation in VASP, 2 runs (2 atoms): 42 to 58 s each on 8 vCPUs (AMD EPYC).", "optB86b-vdW relaxation in VASP (12 atoms): 359 s on 16 vCPUs (AMD EPYC).", "optB86b-vdW single point and bands in VASP (12 atoms): 148 s on 16 vCPUs (AMD EPYC).", "LDA relaxation in VASP, 2 runs (2 atoms): 17 to 36 s each on 8 vCPUs (AMD EPYC).", "LDA relaxation in VASP (12 atoms): 213 s on 16 vCPUs (AMD EPYC).", "LDA single point and bands in VASP (12 atoms): 83 s on 16 vCPUs (AMD EPYC).", "r²SCAN+rVV10 single points with spin in VASP (12 atoms): 614 s on 16 vCPUs (AMD EPYC).", "r²SCAN+rVV10 single points of the layers, together and alone, in VASP (12 atoms): 538 s on 16 vCPUs (AMD EPYC).", "HSE06-D3(BJ) single point in VASP (12 atoms): 265 s on 32 vCPUs (AMD EPYC)."]}